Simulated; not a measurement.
{"formula": "TiCr3Pd12", "space_group": "P4/mmm", "property": "relaxed structure and formation energy", "method": {"name": "r²SCAN", "program": "dft", "known_error": "On magnetic metals in our tests, it missed measured formation enthalpies by 0.08 eV per atom and volumes by 2% on average. Its competing phases and elements may have used any of our builds. Put on one zero, their energies agreed within 0.13 meV per atom in nine of ten, but about one magnetic run in fifty ended in another state."}, "notes": ["A learned potential took the relaxation's first steps, and DFT finished it. No distortion of lower symmetry was looked for, except any that an order of spins or orbitals brings, so the crystal may be unstable against one.", "The hull is built from a list of measured and predicted phases of these elements, in the same method. Most of those were relaxed by a learned potential and then loosely by DFT, which in a few left the potential's cell as it was.", "In our tests the cohesive energies of 22 transition metals missed by 0.4 eV per atom on average, and a compound carries its elements' errors in proportion.", "The states at the Fermi level are averaged over about 0.1 eV.", "A label such as Cr1 counts that element's sites, in the structure's order.", "Our list of phases has no other structure of this formula, so none was compared.", "r²SCAN puts the magnetic metals Cr, Fe and Co too low in energy beside many of their compounds, so one that has been made can seem unstable, most of all where that element is among its competing phases. In our tests, the formation energies of CoSb, Co₂P, Zr₂Co, HfCo₂, FeGe, FeSi and Cr₃Si lay about 0.1 to 0.2 eV per atom above measured ones, but those of Pt's alloys with Cr or Fe (CrPt₃, FePt, FePt₃ and Fe₃Pt) lay about as far below.", "r²SCAN can give a metal moments that are too large, or that the real one lacks, and can choose the wrong order."], "values": {"formation_energy_eV_per_atom": -0.286, "energy_above_hull_meV_per_atom": 0, "cohesive_energy_eV_per_atom": 4.31, "band_gap_eV": 0.0, "states_at_fermi_level_per_eV_per_atom": 1.07, "unenhanced_sommerfeld_coefficient_mJ_per_K2_per_mol_of_atoms": 2.51, "density_g_per_cm3": 10.41, "volume_Å3_per_atom": 14.76, "magnetic_order": "antiferromagnetic", "kind_of_order_is_decided_in_this_method": true, "net_moment_μB_per_formula_unit": 0.0, "dimensions_of_bonding": 3, "is_polar": false, "nearest_neighbours_Å": {"Cr–Pd": 2.73, "Pd–Pd": 2.73, "Ti–Pd": 2.73}, "neighbours": {"Ti": "12 Pd (8 at 2.73 and 4 at 2.75 Å) [cuboctahedron]", "Cr1 and Cr2": "12 Pd at 2.73 to 2.81 Å [cuboctahedron]", "Pd1": "8 Pd at 2.73 Å and 4 Ti at 2.75 Å [cuboctahedron]", "Pd2, Pd3 and Pd5": "8 Pd at 2.75 to 2.77 Å and 4 Cr at 2.73 to 2.75 Å [cuboctahedron]", "Pd4": "2 Ti at 2.73 Å, 8 Pd (2 at 2.73, 4 at 2.75 and 2 at 2.77 Å) and 2 Cr at 2.81 Å [cuboctahedron]"}, "shortest_distances_of_other_pairs_Å": {"Cr–Cr": 3.85, "Ti–Ti": 3.9, "Ti–Cr": 3.93}, "lowest_mixture_of_other_formulas": [{"formula": "CrPd3", "space_group": "Pm-3m", "share_of_atoms": 0.75, "formation_energy_eV_per_atom": -0.161, "structure_is_from": "the Materials Project"}, {"formula": "TiPd3", "space_group": "P6_3/mmc", "share_of_atoms": 0.25, "formation_energy_eV_per_atom": -0.658, "structure_is_from": "the Materials Project"}], "energy_above_that_mixture_meV_per_atom": -1}, "structure": {"cell": {"a": 3.895, "c": 15.565}, "sites": [["Ti", "1a", 0, 0, 0], ["Cr", "1b", 0, 0, 0.5], ["Cr", "2g", 0, 0, 0.2523], ["Pd", "1c", 0.5, 0.5, 0], ["Pd", "1d", 0.5, 0.5, 0.5], ["Pd", "2h", 0.5, 0.5, 0.2489], ["Pd", "4i", 0, 0.5, 0.1225], ["Pd", "4i", 0, 0.5, 0.3754]], "relaxed_in": "r²SCAN", "before_relaxation": {"source": "a calculated one from the Alexandria database", "space_group": "P4/mmm", "cell": {"a": 3.917, "c": 15.613}, "sites": [["Ti", "1a", 0, 0, 0], ["Cr", "1b", 0, 0, 0.5], ["Cr", "2g", 0, 0, 0.2536], ["Pd", "1c", 0.5, 0.5, 0], ["Pd", "1d", 0.5, 0.5, 0.5], ["Pd", "2h", 0.5, 0.5, 0.2498], ["Pd", "4i", 0, 0.5, 0.124], ["Pd", "4i", 0, 0.5, 0.3755]]}}, "notes_on_the_results": {"notes": ["The formation energy is relative to ω-Ti (lower in r²SCAN than its usual form), antiferromagnetic bcc Cr and fcc Pd (ferromagnetic in r²SCAN, unlike the real metal; the moments lower that metal by about 10 meV per Pd atom)."]}, "run_times": {"relaxation_and_ground_state": ["The learned potential PET-OMat, first guess at the structure, which DFT may not use (16 atoms): 9 s on 4 vCPUs (AMD EPYC).", "r²SCAN single point, 3 runs (16 atoms, spin-polarised): from 18 s (36 k-points) to 40 s (200 k-points, light settings) on 4 vCPUs (Intel Xeon), summing to 94 s.", "r²SCAN single point, 16 runs (spin-polarised): from 7 s (16 atoms, 243 k-points, light settings) to 1.9 min (32 atoms, 128 k-points, light settings) on 16 vCPUs, summing to 11 min.", "r²SCAN relaxation (16 atoms, 196 k-points, spin-polarised, 5 steps): 16 s on 16 vCPUs (AMD EPYC).", "r²SCAN single point with band energies (32 atoms, 400 k-points, bands at 65 k-points, spin-polarised): 84 s on 16 vCPUs (AMD EPYC).", "Together these used 3.4 vCPU-hours."]}}